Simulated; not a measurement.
{"material": "amorphous B₅₀Si₅₀ oxynitride with 15% N", "nominal_atomic_percent": {"B": 19.03, "N": 9.29, "O": 52.65, "Si": 19.03}, "how_its_cells_were_made": "The learned potential PET-MAD-S 1.6 cooled 6 melts of about 100 atoms (starting temperature 3800 to 4500 K) at 100 to 120 K/ps, with its pressure corrected to DFT's, to 45% of their starting temperature, and then to 300 K in a few ps. VASP, in r²SCAN+rVV10 without spin, then relaxed each glass's atoms and volume at 0 K. Springs kept the hot anions from pairing. So fast a quench leaves more disorder than a real glass has, and the composition may really crystallise or unmix.", "caution": "Some of these results are doubtful; see the notes after them.", "cell": "Number 6 of 6. One cell's values scatter about the glass's.", "atoms_in_the_cell": {"B": 18, "N": 10, "O": 52, "Si": 20}, "structure": {"method": "A learned potential's quench, last relaxed in r²SCAN+rVV10 by our DFT code.", "cubic_cell_side_angstrom": 11.374, "positions_angstrom": {"B": [[5.08, 9.3, 0.63], [7.28, 6.48, 11.18], [1.22, 8.93, 2.76], [7.01, 2.97, 7.51], [0.78, 1.72, 3.1], [0.28, 6.17, 6.16], [4.52, 6.1, 3.57], [7.62, 3.42, 3.39], [10.42, 0.25, 5.89], [8.03, 8.52, 4.85], [4.84, 4.27, 7.59], [3.8, 8.29, 8.41], [10.87, 10.76, 10.6], [5.63, 9.27, 4.41], [0.77, 7.3, 10.93], [3.65, 5.36, 1.05], [8.92, 3.16, 8.02], [10.67, 5.76, 1.06]], "N": [[7.02, 6.57, 1.24], [0.71, 2.88, 2.21], [11.27, 6.69, 0.45], [4.08, 9.44, 7.95], [10.74, 11.3, 0.37], [8.25, 2.39, 7.03], [3.52, 4.46, 7.52], [8.25, 2.7, 4.23], [5.66, 3.0, 7.2], [4.5, 5.55, 2.2]], "O": [[4.08, 5.82, 11.2], [3.34, 3.02, 2.72], [3.54, 6.54, 4.38], [5.73, 5.32, 8.02], [8.02, 7.87, 6.05], [4.69, 8.33, 11.12], [2.65, 10.03, 5.72], [9.17, 0.34, 5.35], [6.39, 9.36, 1.05], [8.91, 8.49, 1.7], [11.28, 0.71, 2.97], [11.0, 10.19, 9.44], [5.89, 6.19, 3.88], [7.77, 7.71, 10.78], [1.57, 0.05, 7.56], [7.65, 3.76, 8.59], [2.11, 9.96, 2.69], [11.0, 3.4, 11.06], [7.07, 5.45, 10.35], [6.9, 8.85, 4.14], [4.25, 2.3, 4.99], [8.26, 6.24, 8.05], [2.43, 4.75, 1.07], [10.05, 3.52, 8.57], [0.87, 8.93, 7.45], [1.7, 7.65, 2.88], [3.94, 0.42, 3.2], [4.36, 0.48, 6.82], [1.75, 1.6, 4.09], [9.15, 10.87, 2.53], [6.58, 1.06, 5.56], [11.3, 10.59, 5.64], [10.12, 4.72, 1.67], [10.78, 1.24, 6.77], [9.73, 8.41, 8.04], [0.39, 1.71, 9.18], [11.26, 9.18, 2.68], [0.92, 5.16, 6.74], [1.2, 4.23, 9.09], [7.01, 4.17, 2.5], [1.61, 5.03, 3.53], [4.67, 9.24, 3.41], [3.53, 7.21, 9.07], [0.35, 7.66, 9.67], [1.55, 2.68, 7.02], [2.09, 7.58, 11.27], [4.17, 10.2, 1.09], [10.33, 6.44, 6.42], [5.33, 9.76, 5.62], [0.93, 6.94, 5.22], [9.25, 8.8, 4.29], [9.6, 2.06, 1.52]], "Si": [[6.21, 5.61, 2.36], [9.67, 9.36, 2.83], [7.13, 5.36, 8.74], [1.26, 10.21, 6.53], [4.1, 10.28, 6.53], [3.56, 7.25, 10.7], [1.94, 4.19, 7.58], [7.53, 8.21, 0.97], [1.94, 6.54, 4.03], [11.18, 8.75, 8.65], [10.16, 0.53, 1.8], [0.78, 1.43, 7.62], [5.19, 1.69, 6.16], [2.04, 3.94, 2.42], [0.02, 3.25, 9.52], [3.7, 10.29, 2.65], [9.11, 7.25, 7.09], [3.34, 1.8, 3.78], [10.7, 3.21, 1.26], [8.12, 1.6, 5.47]]}}, "density": {"method": "The volume that VASP's r²SCAN+rVV10 gave after the learned potential's quench.", "known_error": "It was 4% from the measured density (root mean square) in 45 oxide glasses and dense films.", "caution": "Some of these results are doubtful; see the notes after them.", "g_per_cm3": 1.95, "notes_on_the_results": {"caution": ["In this cell, 9.7% of the volume lies over 2.2 Å from any atom, where another cell of this glass has 1%. Such holes can put the density, the conductivity and the dielectric constants far under a dense film's."]}}, "thermal_conductivity": {"method": "Calculated by the harmonic theory of Allen and Feldman, in r²SCAN+rVV10 without spin, by our plane-wave PAW DFT code. That relaxed the cell's atoms again at its volume, to 0.003 eV/Å, and found its force constants by perturbation theory, at 500 eV and Γ. They were interpolated to 4×4×4 wavevectors, with the long-ranged forces of the Born charges. A mode's diffusivity sums its couplings to the others by the heat flux, and we gave that sum's delta function a Gaussian's standard deviation of 1.7 meV, which is four spacings of the lower half of the modes. The modes have Bose–Einstein statistics, and the structure is frozen at every temperature. Anharmonicity, the long free paths of sound waves, any electrons' heat and a film's interfaces are left out.", "known_error": "It usually reads low, and it failed its check on films. For about 55 bulk oxide glasses at room temperature, it gave a median 0.8 of the measured value, and 0.65 to 1.1 for eight in ten. About a quarter of those were measured as diffusivities, which we multiplied by our own heat capacities. For 19 oxide and nitride films the median was 0.8 too, but that range was 0.5 to 1.6, and it predicted the changes between one laboratory's films no better than assuming none. In–Zn and In–Ga–Zn oxides read 0.45 to 0.75, and no oxide of Hf or Zr could be checked. Other temperatures are nearly unchecked, and the cold values can be much lower still, as Si₃N₄'s was at 100 K.", "at_300_k_w_per_m_k": 0.703, "along_x_y_and_z_at_300_k_w_per_m_k": [0.893, 0.63, 0.587], "by_temperature_w_per_m_k": {"100 K": 0.355, "150 K": 0.484, "200 K": 0.579, "250 K": 0.649, "300 K": 0.703, "400 K": 0.78, "500 K": 0.83, "600 K": 0.863}}, "dielectric_response": {"method": "Perturbation theory in r²SCAN+rVV10 by our DFT code, on a shifted 2×2×2 mesh, with the ions' part from the harmonic modes at Γ. One soft mode can dominate that part in a cell.", "known_error": "These weren't themselves checked against measurements. In 356 oxide cells both constants were a median 2% above those of a method in VASP, whose static constant erred by about 25% against measured oxides. That one was 1.6 to 1.8 times too high for five of nine films with much La or Zr, and only 0.4 to 0.6 of the four highest measured constants, those of Nb₂O₅, SrTa₂O₆, LaLuO₃ and a bismuth borate.", "electronic_dielectric_constant": 2.23, "static_dielectric_constant": 3.69, "mean_born_charges_e": {"B": 2.03, "N": -1.8, "O": -1.61, "Si": 3.26}}, "notes_on_the_results": {"caution": ["In this cell, as last relaxed in r²SCAN+rVV10 by our DFT code, boron has only two neighbours within 2 Å at 4 of 18 sites. The learned potential's fast quench often leaves such atoms, which a real glass needn't have. In r²SCAN+rVV10, cells with them typically have a harmonic mode at 1,800 to 2,100 cm⁻¹, which cells without them lack."]}, "run_times": ["r²SCAN+rVV10 relaxation, perturbation theory with a field and Allen–Feldman sums in our DFT code (100 atoms): 662 s on 16 vCPUs (AMD EPYC)."]}